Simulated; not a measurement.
{"formula": "Ti8ZnC4", "space_group": "C2/m", "property": "optical response and colour of a metal", "method": {"name": "r²SCAN", "program": "dft", "known_error": "In our tests on 21 metals, its reflectance near 633 nm missed the measured one by 4 percentage points in the median, but by 19 to 28 in copper, TiN and AuAl₂, and in an earlier test by 38 in VN."}, "notes": ["The spectrum is that of independent particles, without local fields or spin–orbit coupling. The free electrons' damping isn't calculated, but taken as 0.1 eV. The transitions between bands are smeared by 0.1 eV, and their lifetimes, which would smooth peaks and dips, are left out.", "A reflectance is a flat surface's at normal incidence, and the colour is that of its mirror reflection in daylight. They and ε are means over polarisations. The film is free-standing and has that mean ε, and the sunlight is AM1.5G. The sphere is far smaller than the wavelength, and a value for a range is a mean over photon energy. The dip is the lowest clear local minimum from 390 to 750 nm, and its place is only rough.", "The lowest plasmon is taken as the first energy at which ε₁ rises through zero with an ε₂ under 2, or under 5 if that zero is sharp. The strongest peak of energy loss can lie far higher. Over 8 eV ε₁ often grazes zero, so the plasmon can be many eV wide, and another zero could have counted. Its energy hasn't been tested against measurement.", "The remaining notes are on the crystal's structure and ground state.", "The crystal's structure is within 0.1 Å of space group I4/m."], "structure": {"cell": {"a": 14.93, "b": 3.112, "c": 10.547, "beta": 134.88}, "sites": [["Ti", "4i", 0.0428, 0, 0.7016], ["Ti", "4i", 0.3126, 0, 0.9597], ["Ti", "4i", 0.3521, 0, 0.6655], ["Ti", "4i", 0.3427, 0, 0.3855], ["Zn", "2a", 0, 0, 0], ["C", "4i", 0.154, 0, 0.4763], ["C", "4i", 0.3228, 0, 0.1685]], "relaxed_in": "r²SCAN", "starting_structure": "a calculated one from the Alexandria database"}, "values": {"unscreened_plasma_energy_of_free_electrons_eV": 2.59, "least_unscreened_plasma_energy_over_polarisations_eV": 2.14, "polarisation_of_plasmon_and_onset": "in the direction in which the crystal conducts best", "lowest_plasmon_eV": 15.19, "interband_onset_eV": null, "reflectance_percent": {"450 nm": 40, "550 nm": 43, "633 nm": 45, "650 nm": 45}, "permittivity_at_633_nm": {"ε1": 3.6, "ε2": 14}, "dip_in_reflectance": {"wavelength_nm": 460, "reflectance_percent": 40}, "interband_ε2": {"0.5 eV": 58, "0.75 eV": 38, "1 eV": 32, "1.25 eV": 22, "1.5 eV": 18, "2 eV": 14, "3 eV": 14, "5 eV": 9.6}, "colour_CIELAB": {"L*": 72, "a*": 1, "b*": 2, "C*": 3}, "sunlight_absorbed_by_an_opaque_piece_percent": 50, "daylight_through_a_10_nm_film_percent": 32, "width_of_hyperbolic_range_eV": 0.0, "absorption_of_a_small_sphere_in_water_um2_per_um3": {"400 to 700 nm": 14, "700 to 1350 nm": 6.7}, "mean_interband_ε2_from_800_to_2500_nm": 31}, "ground_state": {"method": "r²SCAN", "program": "dft", "energy_above_hull_meV_per_atom": 44, "magnetic_order": "none"}, "notes_on_the_results": {"notes": ["The free electrons' plasma energy is 2.59 eV (3.3 along b, 2.2 at 21° from c and 2.1 at 24° from a). The plasmon is given for light polarised in the direction in which the crystal conducts best. That polarisation's ε₁ first rises through zero at 0.62 eV, but with an ε₂ of 42 that is too damped to count as a plasmon. The lowest zero that is sharp, or has little loss, is the plasmon at 15.19 eV.", "Up to 8 eV, the mean ε₂ of the transitions between bands has a local peak of 12 at 5.7 eV. For light polarised in the direction in which the crystal conducts best, the ε₂ of the transitions between bands is already over 1 at 0.3 eV, the lowest energy that is looked at, so no onset is given. A clear window, in which it stays under 1 just above the plasmon, is looked for only where the plasmon lies under 5 eV.", "At 633 nm, depending on the polarisation, the reflectance runs from 42 to 46%, a contrast of 3 points by the unrounded values.", "The absorption of a small sphere of it in water has no strong, clear peak between 0.5 and 5 eV, but rises to 39 μm² per μm³ by 5 eV. The sphere's plasmon needs ε₁ near −3.5 and a small ε₂.", "From 1.18 eV to 1.60 eV, ε₁ is negative for one polarisation and positive for another, and that is the widest of several such stretches. But to count as hyperbolic it has to be larger in size than ε₂ in both, and no such range is 0.05 eV wide. Within that stretch it comes nearest at 1.40 eV, where ε is −2.7 + 18i along b and 2.7 + 21i at 18° from a."]}, "run_times": {"this_property": ["r²SCAN single point with independent-particle optics (13 atoms, 324 k-points, 162-point k-mesh for the optics, 159 bands, k·p interpolation between the k-points): 40 s on 16 vCPUs (AMD EPYC)."]}}